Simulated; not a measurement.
{"formula": "Fe2Ga2S5", "space_group": "P-3m1", "property": "relaxed structure and formation energy", "method": {"name": "r²SCAN+rVV10", "program": "dft", "known_error": "On layered crystals in our tests, it missed measured formation enthalpies by 0.08 eV per atom and volumes by 1.9% on average. Its competing phases and elements may have used any of our builds. Put on one zero, their energies agreed within 0.13 meV per atom in nine of ten, but about one magnetic run in fifty ended in another state."}, "notes": ["The hull is built from a list of measured and predicted phases of these elements, in the same method. Most of those were relaxed by a learned potential and then loosely by DFT, which in a few left the potential's cell as it was.", "In our tests the cohesive energies of 22 transition metals missed by 0.4 eV per atom on average, and a compound carries its elements' errors in proportion.", "A label such as S1 counts that element's sites, in the structure's order.", "Its gap is called direct or indirect in the zone of the magnetic cell, which is twice as large as the crystal's primitive cell and folds its bands.", "r²SCAN's large moments can open a gap in a chalcogenide or pnictide of Fe, Co or Ni that is really a metal, as FeSe is, though a real gap may also be over twice as wide.", "r²SCAN+rVV10 can choose the wrong magnetic order, or give one to a crystal that really has none."], "caution": "Some of these results are doubtful; see the notes after them.", "values": {"formation_energy_eV_per_atom": -0.655, "energy_above_hull_meV_per_atom": 47, "cohesive_energy_eV_per_atom": 4.13, "band_gap_eV": 0.63, "gap_is_direct": false, "least_direct_gap_eV": 0.81, "density_g_per_cm3": 4.01, "volume_Å3_per_atom": 18.91, "magnetic_order": "antiferromagnetic", "kind_of_order_is_decided_in_this_method": false, "net_moment_μB_per_formula_unit": 0.0, "dimensions_of_bonding": 2, "is_polar": false, "nearest_neighbours_Å": {"Ga–S": 2.2, "Fe–S": 2.44}, "neighbours": {"Fe": "6 S (3 at 2.44 and 3 at 2.53 Å) [FeS₆ octahedron, angles 86 to 96°]", "Ga": "4 S (1 at 2.20 and 3 at 2.33 Å) [GaS₄ tetrahedron, angles 102 to 116°]", "S1": "6 Fe at 2.53 Å", "S2": "3 Ga at 2.33 Å", "S3": "1 Ga at 2.20 Å and 3 Fe at 2.44 Å"}, "shortest_distances_of_other_pairs_Å": {"Fe–Fe": 3.53, "Ga–Ga": 3.62}, "lowest_mixture_of_other_formulas": [{"formula": "FeGa2S4", "space_group": "P-42m", "share_of_atoms": 0.778, "formation_energy_eV_per_atom": -0.751, "structure_is_from": "our own calculations"}, {"formula": "FeS", "space_group": "P4/nmm", "share_of_atoms": 0.222, "formation_energy_eV_per_atom": -0.532, "structure_is_from": "the Materials Project"}], "energy_above_that_mixture_meV_per_atom": 47}, "structure": {"cell": {"a": 3.624, "c": 14.968}, "sites": [["Fe", "2d", "1/3", "2/3", 0.0951], ["Ga", "2d", "1/3", "2/3", 0.6746], ["S", "1a", 0, 0, 0], ["S", "2d", "1/3", "2/3", 0.3937], ["S", "2d", "1/3", "2/3", 0.8216]], "relaxed_in": "r²SCAN+rVV10", "before_relaxation": {"source": "a calculated one from the Materials Project", "space_group": "P-3m1", "cell": {"a": 3.628, "c": 15.084}, "sites": [["Fe", "2d", "1/3", "2/3", 0.0906], ["Ga", "2d", "1/3", "2/3", 0.6751], ["S", "1a", 0, 0, 0], ["S", "2d", "1/3", "2/3", 0.3948], ["S", "2d", "1/3", "2/3", 0.8228]]}}, "notes_on_the_results": {"notes": ["A learned potential took the first steps in at least one of the crystal's relaxations, and DFT finished the one that gave this structure. No distortion of lower symmetry was looked for, except any that an order of spins or orbitals brings, so the crystal may be unstable against one.", "Through its 6 S, Fe shares edges with 9 Fe, and corners with 3 Fe (Fe–S–Fe 180°) and 3 Ga. Through its 4 S, Ga shares corners with 3 Fe and 6 Ga (Ga–S–Ga 102°).", "The strongest bonds, judged by their lengths, form layers, and the shortest contact between those is S–S at 3.81 Å.", "The formation energy is relative to ferromagnetic bcc Fe, α-Ga and orthorhombic S₈.", "Another structure of this formula, one from the Materials Project in space group P6_3/mmc, lies 7 meV per atom below the crystal. That structure has a formation energy of −0.662 eV per atom and 18.8 Å³ per atom, and is listed with 18 atoms in its primitive cell. On its own mesh of k-points, that structure's gap is zero in r²SCAN+rVV10 (a full calculation may find another magnetic order, and a gap that differs by about 1 eV). The Materials Project or the COD lists a sample in that space group.", "The FeGa₂S₄ in the mixture lies 27 meV per atom below a measured form, which is in space group P-3m1 (COD 1524268).", "The magnetic order is in doubt, since the runs that ranked the orders may have filled the orbitals differently.", "In its magnetic order, a distortion strains the crystal by up to 0.8% and shifts atoms by up to 0.07 Å, which is averaged out in the structure that is given. Before that averaging, Fe has 6 S at 2.40 to 2.60 Å.", "The search for the ground state also went on from the structure and moments of another calculation of this crystal, which had ended lower than its usual starts, and whose times aren't counted here."]}, "run_times": {"relaxation_and_ground_state": ["r²SCAN+rVV10 single point, 9 runs: from 7 s (9 atoms, 144 k-points, light settings) to 2.6 min (18 atoms, 140 k-points, spin-polarised) on 4 vCPUs, summing to 5.6 min.", "r²SCAN+rVV10 single point, 12 runs (spin-polarised): from 7 s (18 atoms, 64 k-points, light settings) to 67 s (18 atoms, 144 k-points) on 16 vCPUs (AMD EPYC), summing to 4.2 min.", "r²SCAN+rVV10 relaxation, 11 runs (spin-polarised): from 8 s (9 atoms, 144 k-points, 9 steps) to 2.4 min (18 atoms, 64 k-points, 6 steps) on 16 vCPUs, summing to 12 min.", "r²SCAN+rVV10 relaxation, 2 runs (9 atoms): 9 s (98 k-points, spin-polarised, 4 steps) and 13 s (144 k-points, 8 steps) on 4 vCPUs (AMD EPYC 9R45).", "r²SCAN+rVV10 relaxation (9 atoms, 300 k-points, spin-polarised, 2 steps): 3 s on one H100 GPU.", "r²SCAN+rVV10 single point (9 atoms, 144 k-points, spin-polarised, light settings): 30 s on 4 vCPUs (AMD EPYC).", "r²SCAN+rVV10 single point with band energies, 3 runs (18 atoms, 140 k-points, spin-polarised): from 2.6 min (bands at 231 k-points) to 7.2 min (bands at 90 k-points) on 16 vCPUs (Intel Xeon), summing to 13 min.", "Together these used 8.5 vCPU-hours and 3 s of an H100."]}}